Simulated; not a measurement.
{"formula": "LuBe13", "space_group": "Fm-3c", "property": "plasma frequency and Fermi velocity", "method": {"name": "r²SCAN", "program": "The DFT code and BoltzTraP2 26.3.1", "known_error": "In our tests on 28 metals, its plasma frequencies missed the measured ones by 13% in the median and were mostly too high, most of all in the magnets Fe and FeSn, at 1.7 and 2.6 times the measured."}, "notes": ["BoltzTraP2 interpolated the bands from 511 irreducible k-points. The sums over the Fermi surface are at 300 K, without spin–orbit coupling. The plasma frequency is Drude's, unscreened. All electrons are taken to have one mean free path λ, which isn't calculated. Correlations that make electrons heavier are left out."], "structure": {"cell": {"a": 10.099}, "sites": [["Lu", "8a", 0.25, 0.25, 0.25], ["Be", "8b", 0, 0, 0], ["Be", "96i", 0, 0.1147, 0.177]], "relaxed_in": "r²SCAN", "starting_structure": "a calculated one from the Materials Project"}, "values": {"plasma_frequency_eV": 4.29, "rms_fermi_velocity_1e5_m_per_s": 6.14, "resistivity_times_mean_free_path_1e-16_ohm_m2": 17.4}, "ground_state": {"method": "r²SCAN", "program": "dft", "energy_above_hull_meV_per_atom": 0, "magnetic_order": "none"}, "notes_on_the_results": {"notes": ["On their own k-mesh, these sums have 0.17 states per eV and atom at the Fermi level."]}, "run_times": {"this_property": ["r²SCAN single point with band energies, 9 runs (28 atoms, 6×6×6 k-mesh): from 6 s (bands at 20 k-points) to 21 s (bands at 511 k-points) on 16 vCPUs (AMD EPYC), summing to 2.1 min.", "BoltzTraP2, band interpolation and Boltzmann transport, 5 runs (28 atoms, 6 bands): from 6 s (20 irreducible k-points) to 10 s (511 irreducible k-points) on 4 vCPUs (AMD EPYC), summing to 39 s.", "Together these used 36 vCPU-minutes."]}}